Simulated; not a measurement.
{"material": "YS on c-BN(110)", "family": "contacts to nitride semiconductors", "design": {"semiconductor": "c-BN", "face": "(110)", "contact": "YS"}, "name": "YS on c-BN(110)", "semiconductor": "c-BN", "semiconductor_face": "(110)", "contact": "YS", "contact_structure": "relaxed from COD 1539528", "contact_space_group": "Fm-3m", "spin": "none, so any magnetic order is left out", "terminating_element": null, "segregated_element": null, "method": "Periodic cells of alternating semiconductor and contact, each with two interfaces and its own orientation of the contact, which takes the strain. The learned potential PET-MAD chose each cell's endings and arrangement. Our DFT code then relaxed all but the semiconductor's middle in r²SCAN (PAW, 480 eV). A barrier joins r²SCAN's Fermi level to the bulk's HSE06 band edges through the electrostatic potential in that middle, with spin–orbit coupling in the valence edge. It and the interface energy are means of the cell's two interfaces. The interface energy is against the bulk semiconductor and the strained contact, whose strain energy is the learned potential's, at the chemical potentials given, which are in the middle of any range that is left free, and against the pure element for any added atoms. That with no reservoir has each cell at the potentials that favour it least, of those that the two crystals allow. A relaxation has settled once its forces are under 0.12 eV/Å and the next step promises under 0.03 eV, or once they are under 0.35 eV/Å and two steps have gained under 0.03 eV.", "check_against_measurements": {"summary": "This method failed its comparison with measurements on such contacts. Against published electron barriers of 13 contacts on GaN and AlN, it was 1.16 eV off (root mean square), though studies of n-type and p-type layers differ by more than that among themselves. Within one study, the difference between two contacts was 1.00 eV off, which is worse than the 0.42 eV of predicting none. AlGaN₂, BN, most compounds and interface energies are unchecked. That comparison came before the search was made to favour stoichiometric faces, and a rerun of most of its cases was still worse than predicting none. The calculated gaps of GaN and AlN are 3.15 and 5.61 eV, against a measured 3.43 (Liu et al., MRS Proceedings) and 6.02 (Physical Review B 82, 075208, 2010). So these values are this method's, and aren't known to be a real contact's.", "properties": {}}, "notes": ["with one cell, the barrier is that of the arrangement found, and another search could give a different one", "every interface is clean and at 0 K; the search lets the outer 3 to 4 Å of each crystal mix, which for a reactive metal can take up most or all of the contact, as that may be only 11 Å thick", "the search is short and can miss the lowest arrangement, and the barriers have no image lowering or band bending", "the k-mesh is shifted to leave out the zone's centre, so states at a band's very edge aren't sampled; a negative barrier means that the Fermi level lies in the band, and its size is rough", "VASP supplied the band edges' small steps from the k-mesh to the true extrema, and the spin–orbit shift", "in choosing the cells, any more or less N than a stoichiometric face has was priced at whichever end of the semiconductor's range of chemical potentials favours it least"], "caution": "Some of these results are doubtful; see the notes after them.", "electron_barrier_eV": 2.04, "hole_barrier_eV": 3.74, "hse06_band_gap_eV": 5.78, "interface_energy_J_per_m2": 2.58, "interface_energy_with_no_reservoir_J_per_m2": 3.9, "values_are": "means over the cells", "cells_without_a_result": 0, "barrier_standard_error_eV": 0.48, "barrier_standard_error_is": "from the difference between a cell's two interfaces", "chemical_potentials_against_the_elements_eV": {"B": -1.32, "N": -1.32, "Y": -2.28, "S": -2.28}, "cells": [{"contact_face": "(111)", "contact_strains_percent": [6.8, -1.9], "area_angstrom2": 55.4, "formula": "B90N90S20Y16", "electron_barrier_eV": 2.04, "hole_barrier_eV": 3.74, "interface_energy_J_per_m2": 2.58, "rough_electron_barriers_at_the_semiconductors_upper_and_lower_faces_from_the_field_in_its_middle_eV": [2.52, 1.57], "k_mesh": [4, 4, 1], "largest_force_eV_per_angstrom": 0.224, "relaxation_settled": false, "thickest_mixed_layer_angstrom": 0.0, "contact_atoms": 36, "contact_atoms_over_3.6_angstrom_from_the_semiconductors": 21, "structure_from_the_learned_potential": {"lattice_angstrom": [[0.0, 7.227, 0.0], [-7.665, 0.0, 0.0], [-0.045, 1.489, 35.563]], "species": ["S", "S", "S", "S", "Y", "Y", "S", "S", "S", "S", "Y", "Y", "N", "N", "N", "N", "N", "N", "B", "B", "B", "B", "B", "B", "N", "N", "N", "N", "N", "B", "B", "B", "N", "B", "B", "B", "N", "N", "N", "N", "N", "N", "B", "B", "B", "B", "B", "B", "N", "N", "B", "B", "B", "N", "B", "N", "B", "B", "N", "N", "N", "N", "N", "N", "N", "N", "B", "B", "B", "B", "B", "B", "N", "N", "N", "N", "N", "N", "B", "B", "B", "B", "B", "B", "N", "N", "N", "N", "N", "N", "B", "B", "B", "B", "B", "B", "N", "N", "N", "N", "N", "N", "B", "B", "B", "B", "B", "B", "N", "N", "N", "N", "N", "N", "B", "B", "B", "B", "B", "B", "N", "N", "N", "N", "N", "N", "B", "B", "B", "B", "B", "B", "N", "N", "N", "N", "N", "N", "B", "B", "B", "B", "B", "B", "B", "B", "B", "B", "N", "N", "B", "B", "N", "N", "N", "N", "B", "B", "B", "B", "B", "B", "N", "N", "N", "N", "N", "N", "B", "B", "N", "B", "N", "B", "B", "B", "N", "N", "N", "N", "B", "B", "B", "B", "B", "B", "N", "N", "N", "N", "N", "N", "Y", "Y", "S", "Y", "S", "S", "S", "Y", "S", "S", "S", "S", "Y", "Y", "Y", "Y", "S", "S", "S", "S", "Y", "Y", "Y", "Y"], "cartesian_positions_angstrom": [[-1.235, 2.875, -15.585], [-3.081, 6.482, -15.653], [-7.059, 6.48, -15.648], [-5.071, 2.889, -15.606], [-1.242, 6.574, -13.601], [-5.085, 2.953, -12.931], [-3.132, 1.123, -12.565], [-3.139, 4.773, -12.556], [-7.029, 1.122, -12.55], [-7.023, 4.773, -12.537], [-5.076, 6.582, -11.942], [-1.255, 2.966, -11.768], [-5.093, 2.602, -9.676], [-5.123, 6.212, -9.637], [-0.02, 2.587, -9.631], [-2.52, 2.592, -9.618], [-2.564, 6.241, -9.576], [-7.665, 6.235, -9.57], [-6.372, 1.944, -9.389], [-3.826, 1.939, -9.376], [-6.418, 5.545, -9.33], [-3.817, 5.56, -9.329], [-1.284, 5.586, -9.329], [-1.271, 1.908, -9.274], [-3.834, 0.86, -8.348], [-6.386, 4.44, -8.352], [-3.826, 4.451, -8.353], [-6.385, 0.866, -8.355], [-1.273, 4.465, -8.334], [-5.104, 3.578, -8.329], [-2.568, 7.192, -8.293], [-0.008, 3.583, -8.301], [-1.282, 0.827, -8.3], [-5.111, -0.005, -8.306], [-7.656, 7.198, -8.296], [-2.541, 3.594, -8.292], [-5.112, 2.695, -7.043], [-0.011, 2.686, -7.032], [-5.12, 6.308, -7.046], [-2.562, 2.689, -7.033], [-2.561, 6.302, -7.016], [0.002, 6.302, -7.021], [-3.839, 1.794, -6.984], [-6.39, 1.801, -6.987], [-1.279, 5.414, -6.978], [-3.838, 5.412, -6.972], [-6.392, 5.407, -6.983], [-1.287, 1.79, -6.966], [-1.282, 4.508, -5.752], [-3.839, 0.891, -5.749], [-5.115, -0.004, -5.733], [-5.114, 3.609, -5.73], [-2.56, -0.005, -5.724], [-3.839, 4.506, -5.748], [-0.003, 3.606, -5.729], [-6.389, 0.897, -5.753], [-2.56, 3.607, -5.728], [-0.002, -0.004, -5.727], [-6.391, 4.508, -5.754], [-1.283, 0.897, -5.738], [-5.113, 6.322, -4.477], [-5.114, 2.704, -4.474], [-2.556, 6.321, -4.471], [-2.556, 2.704, -4.471], [0.002, 2.708, -4.471], [-0.007, 6.321, -4.47], [-1.281, 5.418, -4.455], [-3.834, 1.808, -4.458], [-3.833, 5.425, -4.456], [-6.389, 1.806, -4.456], [-6.392, 5.424, -4.458], [-1.275, 1.809, -4.449], [-1.278, 4.517, -3.194], [-1.278, 0.903, -3.194], [-6.387, 4.517, -3.194], [-6.387, 0.903, -3.194], [-3.832, 4.517, -3.194], [-3.832, 0.903, -3.194], [0.0, 0.0, -3.194], [0.0, 3.613, -3.194], [-5.11, 0.0, -3.194], [-5.11, 3.613, -3.194], [-2.555, 0.0, -3.194], [-2.555, 3.613, -3.194], [0.0, 6.323, -1.916], [0.0, 2.71, -1.916], [-5.11, 6.323, -1.916], [-5.11, 2.71, -1.916], [-2.555, 6.323, -1.916], [-2.555, 2.71, -1.916], [-6.387, 1.807, -1.916], [-6.387, 5.42, -1.916], [-3.832, 1.807, -1.916], [-3.832, 5.42, -1.916], [-1.278, 1.807, -1.916], [-1.278, 5.42, -1.916], [-6.387, 0.903, -0.639], [-6.387, 4.517, -0.639], [-3.832, 0.903, -0.639], [-3.832, 4.517, -0.639], [-1.278, 0.903, -0.639], [-1.278, 4.517, -0.639], [-5.11, 3.613, -0.639], [-5.11, 7.227, -0.639], [-2.555, 3.613, -0.639], [-2.555, 7.227, -0.639], [0.0, 3.613, -0.639], [0.0, 7.227, -0.639], [-5.11, 2.71, 0.639], [-5.11, 6.323, 0.639], [-2.555, 2.71, 0.639], [-2.555, 6.323, 0.639], [-7.665, 2.71, 0.639], [-7.665, 6.323, 0.639], [-3.832, 5.42, 0.639], [-3.832, 1.807, 0.639], [-1.278, 5.42, 0.639], [-1.278, 1.807, 0.639], [-6.387, 5.42, 0.639], [-6.387, 1.807, 0.639], [-3.832, 4.517, 1.916], [-3.832, 0.903, 1.916], [-1.278, 4.517, 1.916], [-1.278, 0.903, 1.916], [-6.387, 4.517, 1.916], [-6.387, 0.903, 1.916], [-2.555, 0.0, 1.916], [-2.555, 3.613, 1.916], [0.0, 0.0, 1.916], [0.0, 3.613, 1.916], [-5.11, 0.0, 1.916], [-5.11, 3.613, 1.916], [-2.555, 6.323, 3.194], [-2.555, 2.71, 3.194], [0.0, 6.323, 3.194], [0.0, 2.71, 3.194], [-5.11, 6.323, 3.194], [-5.11, 2.71, 3.194], [-1.278, 1.807, 3.194], [-1.278, 5.42, 3.194], [-6.387, 1.807, 3.194], [-6.387, 5.42, 3.194], [-3.832, 1.807, 3.194], [-3.832, 5.42, 3.194], [-2.56, 3.611, 4.452], [-7.664, 3.61, 4.452], [-2.562, -0.008, 4.454], [0.006, -0.003, 4.452], [-1.279, 4.506, 4.468], [-1.282, 0.887, 4.463], [-5.109, -0.002, 4.462], [-5.111, 3.611, 4.461], [-3.834, 0.898, 4.486], [-3.836, 4.51, 4.482], [-6.385, 0.898, 4.485], [-6.39, 4.509, 4.483], [-1.275, 1.793, 5.685], [-1.281, 5.417, 5.693], [-3.84, 5.416, 5.72], [-6.386, 1.806, 5.721], [-3.838, 1.809, 5.72], [-6.392, 5.418, 5.719], [-2.553, 2.689, 5.741], [-0.001, 2.694, 5.744], [-2.565, 6.309, 5.755], [-7.666, 6.312, 5.751], [-5.115, 2.702, 5.768], [-5.116, 6.312, 5.775], [-0.008, 3.598, 7.001], [-2.549, 3.595, 6.998], [-1.278, 4.467, 7.029], [-2.563, 7.201, 7.017], [-1.284, 0.828, 7.024], [-7.665, 7.206, 7.011], [-5.117, -0.02, 7.053], [-5.114, 3.586, 7.059], [-3.833, 4.46, 7.083], [-6.391, 4.465, 7.084], [-3.838, 0.849, 7.093], [-6.391, 0.852, 7.093], [-1.281, 1.925, 7.971], [-1.277, 5.56, 8.002], [-3.822, 5.54, 8.101], [-3.841, 1.949, 8.106], [-6.388, 1.954, 8.101], [-6.402, 5.548, 8.099], [-0.037, 2.616, 8.294], [-2.533, 6.227, 8.317], [-2.527, 2.613, 8.294], [-0.024, 6.234, 8.312], [-5.114, 2.62, 8.346], [-5.111, 6.209, 8.389], [-1.278, 2.944, 10.424], [-5.113, 6.529, 10.888], [-7.004, 1.137, 10.977], [-1.277, 6.543, 10.636], [-6.995, 4.679, 10.973], [-3.219, 1.134, 10.972], [-3.23, 4.68, 10.957], [-5.109, 2.904, 11.85], [-5.111, 6.518, 13.789], [-1.28, 6.559, 13.749], [-6.963, 2.95, 13.921], [-3.259, 2.951, 13.921], [-1.279, 4.269, 15.237], [-7.038, 0.558, 15.226], [-5.112, 4.235, 15.393], [-3.186, 0.559, 15.227], [-7.025, 5.463, 16.899], [-5.115, 1.829, 16.93], [-3.204, 5.464, 16.898], [-1.282, 1.853, 16.852], [-3.157, 3.113, 18.539], [-1.283, 6.635, 18.435], [-7.073, 3.11, 18.537], [-5.115, 6.73, 18.514]]}, "structure_relaxed_in_r2scan": {"lattice_angstrom": [[0.0, 7.227, 0.0], [-7.665, 0.0, 0.0], [-0.012, 1.808, 34.99]], "species": ["S", "S", "S", "S", "Y", "Y", "S", "S", "S", "S", "Y", "Y", "N", "N", "N", "N", "N", "N", "B", "B", "B", "B", "B", "B", "N", "N", "N", "N", "N", "B", "B", "B", "N", "B", "B", "B", "N", "N", "N", "N", "N", "N", "B", "B", "B", "B", "B", "B", "N", "N", "B", "B", "B", "N", "B", "N", "B", "B", "N", "N", "N", "N", "N", "N", "N", "N", "B", "B", "B", "B", "B", "B", "N", "N", "N", "N", "N", "N", "B", "B", "B", "B", "B", "B", "N", "N", "N", "N", "N", "N", "B", "B", "B", "B", "B", "B", "N", "N", "N", "N", "N", "N", "B", "B", "B", "B", "B", "B", "N", "N", "N", "N", "N", "N", "B", "B", "B", "B", "B", "B", "N", "N", "N", "N", "N", "N", "B", "B", "B", "B", "B", "B", "N", "N", "N", "N", "N", "N", "B", "B", "B", "B", "B", "B", "B", "B", "B", "B", "N", "N", "B", "B", "N", "N", "N", "N", "B", "B", "B", "B", "B", "B", "N", "N", "N", "N", "N", "N", "B", "B", "N", "B", "N", "B", "B", "B", "N", "N", "N", "N", "B", "B", "B", "B", "B", "B", "N", "N", "N", "N", "N", "N", "Y", "Y", "S", "Y", "S", "S", "S", "Y", "S", "S", "S", "S", "Y", "Y", "Y", "Y", "S", "S", "S", "S", "Y", "Y", "Y", "Y"], "cartesian_positions_angstrom": [[-1.266, 2.8, -15.271], [-3.126, 6.452, -15.392], [-7.07, 6.453, -15.389], [-5.1, 2.853, -15.372], [-1.268, 6.595, -13.355], [-5.103, 2.946, -12.721], [-3.171, 1.108, -12.332], [-3.168, 4.769, -12.358], [-7.034, 1.107, -12.321], [-7.037, 4.769, -12.35], [-5.102, 6.567, -11.95], [-1.271, 2.968, -11.71], [-5.106, 2.657, -9.642], [-5.114, 6.263, -9.606], [-0.014, 2.65, -9.575], [-2.535, 2.653, -9.572], [-2.563, 6.278, -9.545], [-7.664, 6.276, -9.54], [-6.387, 1.985, -9.395], [-3.826, 1.985, -9.393], [-6.417, 5.587, -9.355], [-3.809, 5.591, -9.355], [-1.282, 5.615, -9.355], [-1.275, 1.9, -9.36], [-3.835, 0.899, -8.328], [-6.386, 4.494, -8.327], [-3.834, 4.499, -8.327], [-6.385, 0.901, -8.329], [-1.277, 4.5, -8.313], [-5.109, 3.614, -8.361], [-2.554, 7.225, -8.334], [-0.009, 3.609, -8.336], [-1.278, 0.877, -8.281], [-5.11, 0.019, -8.34], [-7.666, 7.226, -8.332], [-2.547, 3.611, -8.331], [-5.11, 2.712, -7.036], [-0.002, 2.71, -7.021], [-5.109, 6.33, -7.034], [-2.553, 2.707, -7.019], [-2.557, 6.32, -7.012], [0.005, 6.321, -7.011], [-3.832, 1.816, -7.014], [-6.389, 1.816, -7.012], [-1.276, 5.422, -7.002], [-3.831, 5.426, -7.003], [-6.387, 5.425, -7.005], [-1.276, 1.799, -6.999], [-1.277, 4.508, -5.745], [-3.832, 0.9, -5.752], [-5.107, -0.002, -5.747], [-5.11, 3.606, -5.749], [-2.557, -0.007, -5.744], [-3.837, 4.513, -5.746], [0.002, 3.608, -5.745], [-6.382, 0.899, -5.752], [-2.557, 3.609, -5.744], [0.004, -0.004, -5.744], [-6.383, 4.512, -5.748], [-1.278, 0.892, -5.738], [-5.11, 6.32, -4.472], [-5.108, 2.705, -4.47], [-2.552, 6.322, -4.467], [-2.554, 2.706, -4.469], [0.001, 2.707, -4.469], [-0.002, 6.323, -4.469], [-1.277, 5.416, -4.467], [-3.831, 1.804, -4.47], [-3.83, 5.422, -4.465], [-6.387, 1.805, -4.47], [-6.389, 5.421, -4.466], [-1.276, 1.802, -4.467], [-1.278, 4.517, -3.194], [-1.278, 0.903, -3.194], [-6.387, 4.517, -3.194], [-6.387, 0.903, -3.194], [-3.832, 4.517, -3.194], [-3.832, 0.903, -3.194], [0.0, 0.0, -3.194], [0.0, 3.613, -3.194], [-5.11, 0.0, -3.194], [-5.11, 3.613, -3.194], [-2.555, 0.0, -3.194], [-2.555, 3.613, -3.194], [0.0, 6.323, -1.916], [0.0, 2.71, -1.916], [-5.11, 6.323, -1.916], [-5.11, 2.71, -1.916], [-2.555, 6.323, -1.916], [-2.555, 2.71, -1.916], [-6.387, 1.807, -1.916], [-6.387, 5.42, -1.916], [-3.832, 1.807, -1.916], [-3.832, 5.42, -1.916], [-1.278, 1.807, -1.916], [-1.278, 5.42, -1.916], [-6.387, 0.903, -0.639], [-6.387, 4.517, -0.639], [-3.832, 0.903, -0.639], [-3.832, 4.517, -0.639], [-1.278, 0.903, -0.639], [-1.278, 4.517, -0.639], [-5.11, 3.613, -0.639], [-5.11, 7.227, -0.639], [-2.555, 3.613, -0.639], [-2.555, 7.227, -0.639], [0.0, 3.613, -0.639], [0.0, 7.227, -0.639], [-5.11, 2.71, 0.639], [-5.11, 6.323, 0.639], [-2.555, 2.71, 0.639], [-2.555, 6.323, 0.639], [-7.665, 2.71, 0.639], [-7.665, 6.323, 0.639], [-3.832, 5.42, 0.639], [-3.832, 1.807, 0.639], [-1.278, 5.42, 0.639], [-1.278, 1.807, 0.639], [-6.387, 5.42, 0.639], [-6.387, 1.807, 0.639], [-3.832, 4.517, 1.916], [-3.832, 0.903, 1.916], [-1.278, 4.517, 1.916], [-1.278, 0.903, 1.916], [-6.387, 4.517, 1.916], [-6.387, 0.903, 1.916], [-2.555, 0.0, 1.916], [-2.555, 3.613, 1.916], [0.0, 0.0, 1.916], [0.0, 3.613, 1.916], [-5.11, 0.0, 1.916], [-5.11, 3.613, 1.916], [-2.555, 6.323, 3.194], [-2.555, 2.71, 3.194], [0.0, 6.323, 3.194], [0.0, 2.71, 3.194], [-5.11, 6.323, 3.194], [-5.11, 2.71, 3.194], [-1.278, 1.807, 3.194], [-1.278, 5.42, 3.194], [-6.387, 1.807, 3.194], [-6.387, 5.42, 3.194], [-3.832, 1.807, 3.194], [-3.832, 5.42, 3.194], [-2.558, 3.62, 4.465], [-7.663, 3.62, 4.465], [-2.56, -0.007, 4.472], [0.007, -0.007, 4.473], [-1.278, 4.522, 4.459], [-1.276, 0.899, 4.453], [-5.112, -0.004, 4.486], [-5.11, 3.62, 4.482], [-3.836, 0.901, 4.476], [-3.835, 4.519, 4.479], [-6.385, 0.904, 4.477], [-6.386, 4.519, 4.479], [-1.279, 1.818, 5.687], [-1.278, 5.423, 5.737], [-3.836, 5.422, 5.772], [-6.38, 1.819, 5.742], [-3.84, 1.816, 5.742], [-6.383, 5.422, 5.773], [-2.563, 2.716, 5.726], [0.005, 2.716, 5.725], [-2.563, 6.32, 5.735], [-7.657, 6.318, 5.735], [-5.109, 2.724, 5.761], [-5.109, 6.324, 5.772], [-0.012, 3.644, 7.023], [-2.545, 3.643, 7.025], [-1.278, 4.509, 6.999], [-2.551, 7.217, 7.039], [-1.277, 0.875, 6.964], [-7.667, 7.216, 7.038], [-5.112, 0.0, 7.096], [-5.11, 3.637, 7.114], [-3.827, 4.515, 7.1], [-6.394, 4.514, 7.1], [-3.832, 0.893, 7.055], [-6.388, 0.897, 7.056], [-1.277, 1.955, 7.918], [-1.277, 5.466, 8.217], [-3.789, 5.556, 8.314], [-3.829, 1.948, 8.138], [-6.393, 1.951, 8.137], [-6.432, 5.556, 8.317], [-0.042, 2.65, 8.243], [-2.518, 6.344, 8.255], [-2.513, 2.647, 8.243], [-0.037, 6.345, 8.256], [-5.11, 2.64, 8.347], [-5.11, 6.324, 8.353], [-1.278, 3.226, 10.216], [-5.112, 6.753, 10.739], [-7.019, 1.286, 10.749], [-1.279, 6.633, 10.347], [-6.792, 4.79, 10.332], [-3.205, 1.287, 10.741], [-3.425, 4.793, 10.342], [-5.11, 3.052, 11.468], [-5.111, 6.814, 13.518], [-1.279, 6.797, 13.42], [-6.988, 3.284, 13.535], [-3.234, 3.28, 13.537], [-1.279, 4.57, 14.938], [-7.058, 0.883, 14.869], [-5.111, 4.539, 15.04], [-3.165, 0.882, 14.871], [-7.024, 5.762, 16.572], [-5.111, 2.102, 16.579], [-3.198, 5.762, 16.573], [-1.278, 2.142, 16.53], [-3.151, 3.384, 18.218], [-1.278, 6.88, 18.159], [-7.072, 3.384, 18.218], [-5.111, 6.997, 18.183]]}}], "notes_on_the_results": {"notes": ["the relaxation of cell 1 stopped before it had settled, so those values aren't a fully relaxed interface's", "the search could add or remove atoms at the chemical potentials given, as if from a reservoir, and the interface energy includes what that gained; had the two crystals been their only source, with pure elements left over, the same cells would give 3.90 J/m², or less if those elements reacted in turn"]}, "run_times": ["structure search with the learned potential PET-MAD (216 atoms): 956 s on 16 vCPUs (AMD EPYC).", "r²SCAN relaxation in our DFT code (216 atoms): 896 s on 16 vCPUs (Intel Xeon).", "r²SCAN single point in our DFT code (216 atoms): 1,669 s on 16 vCPUs (Intel Xeon)."]}